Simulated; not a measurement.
{"formula": "PdS6I2", "space_group": "P-1", "property": "band gap", "method": {"name": "HSE06, without phonons or spin–orbit coupling, but for the values that name the coupling", "program": "dft", "known_error": "In our tests on nine compounds of Pd, Pt or Ir without moments, none an oxide, fluoride or chloride, HSE06 missed the measured gap by 0.3 eV on average, either way."}, "notes": ["The change that spin–orbit coupling makes to the gap is from HSE06 made self-consistent with it.", "Coordinates of k are in the reciprocal axes of the conventional cell."], "values": {"band_gap_eV": 1.56, "gap_type": "indirect", "valence_top_at": "zone-boundary point k = (0, 0.5, 0)", "conduction_bottom_at": "zone-boundary point k = (0.5, −0.5, 0)", "least_direct_gap_eV": 1.78, "least_direct_gap_at": "zone-boundary point k = (0.5, −0.5, 0)", "band_gap_with_spin_orbit_eV": 1.5, "least_direct_gap_with_spin_orbit_eV": 1.73}, "structure": {"cell": {"a": 4.418, "b": 7.466, "c": 8.025, "alpha": 117.99, "beta": 89.27, "gamma": 96.34}, "sites": [["Pd", "1a", 0, 0, 0], ["S", "2i", 0.0729, 0.7602, 0.2699], ["S", "2i", 0.1178, 0.2623, 0.5057], ["S", "2i", 0.1392, 0.9916, 0.7189], ["I", "2i", 0.423, 0.3191, 0.1464]], "relaxed_in": "r²SCAN+rVV10", "starting_structure": "a calculated one from the Open Quantum Materials Database"}, "ground_state": {"method": "r²SCAN+rVV10", "program": "dft", "energy_above_hull_meV_per_atom": 49, "band_gap_eV": 0.82, "band_gap_with_spin_orbit_eV": 0.78, "magnetic_order": "none"}, "run_times": {"this_property": ["HSE06 single point with band energies, 2 runs (9 atoms): 12 s (16 k-points, bands at 1 k-point) and 29 s (72 k-points, bands at 6 k-points) on 16 vCPUs (Intel Xeon).", "HSE06+SOC single point with band energies (9 atoms, 16 k-points, bands at 1 k-point): 85 s on 16 vCPUs (Intel Xeon).", "Together these used 34 vCPU-minutes."]}}